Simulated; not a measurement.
{"formula": "C17H14BFN2O2", "space_group": "P2_1", "property": "refractive index and optical absorption", "method": {"name": "r²SCAN+rVV10 by independent particles, moved to HSE06's gap, without excitons, local fields, phonons or spin–orbit coupling", "program": "dft", "known_error": "In our tests on three crystals of molecules or rare-gas atoms the refractive index was 6 to 9% too high, partly because their relaxed cells are denser than the measured ones."}, "notes": ["Local fields, which are strong in a molecule or a molecular ion, would lower the index most along its bonds, and can halve the birefringence, though they hardly changed a carbonate's.", "The onsets rest on HSE06's gap, which is too narrow in such crystals, and leave out excitons, which lower a real edge and so take back much of that error, or reverse it. In our two tests, that gap lay 0.3 and 0.4 eV above the measured edge of absorption.", "Coordinates of k are in the reciprocal axes of the conventional cell.", "The remaining notes are on the crystal's structure and ground state.", "In a crystal of molecules, the gap in r²SCAN+rVV10 was typically 35 to 45% narrower than by G₀W₀ in our tests."], "values": {"refractive_index_at_long_wavelengths": 1.91, "electronic_permittivity": 3.64, "refractive_index_at_589_nm": 2.11, "refractive_index_at_589_nm_by_polarisation": {"at 14° from c": 1.83, "at 13° from a": 2.18, "along b": 2.3}, "birefringence_at_long_wavelengths": 0.251, "birefringence_at_589_nm": 0.469, "abbe_number": null, "onset_of_direct_absorption_at_1_per_μm_eV": 2.72, "onset_above_band_gap_eV": 0.1, "onset_of_direct_absorption_at_10_per_μm_eV": 2.75, "direct_absorption_at_589_nm_per_μm": 0, "efficiency_of_an_ideal_solar_cell_0.5_μm_thick_by_direct_absorption_percent": 7.5}, "structure": {"cell": {"a": 11.593, "b": 5.583, "c": 12.158, "beta": 116.86}, "sites": [["C", "2a", -0.0013, 0, 0.3461], ["C", "2a", 0.0386, 0.7879, 0.413], ["C", "2a", 0.0886, 0.1452, 0.3318], ["C", "2a", 0.0942, 0.996, 0.0509], ["C", "2a", 0.1303, 0.9647, 0.9571], ["C", "2a", 0.1687, 0.7232, 0.4655], ["C", "2a", 0.2113, 0.7631, 0.9874], ["C", "2a", 0.2195, 0.0822, 0.382], ["C", "2a", 0.2218, 0.6741, 0.0989], ["C", "2a", 0.2579, 0.8683, 0.4497], ["C", "2a", 0.2883, 0.4745, 0.1746], ["C", "2a", 0.3321, 0.1878, 0.7255], ["C", "2a", 0.3416, 0.2837, 0.8349], ["C", "2a", 0.3828, 0.344, 0.1606], ["C", "2a", 0.4342, 0.1418, 0.2335], ["C", "2a", 0.4299, 0.4745, 0.8677], ["C", "2a", 0.4729, 0.4889, 0.7777], ["H", "2a", 0.0307, 0.1736, 0.5753], ["H", "2a", 0.0366, 0.1324, 0.0653], ["H", "2a", 0.0563, 0.309, 0.2786], ["H", "2a", 0.1025, 0.5514, 0.6946], ["H", "2a", 0.0999, 0.0767, 0.8764], ["H", "2a", 0.1461, 0.8047, 0.2157], ["H", "2a", 0.2, 0.5567, 0.5166], ["H", "2a", 0.2553, 0.6866, 0.934], ["H", "2a", 0.2746, 0.0416, 0.6694], ["H", "2a", 0.2906, 0.2203, 0.8847], ["H", "2a", 0.358, 0.8108, 0.4872], ["H", "2a", 0.4156, 0.398, 0.0943], ["H", "2a", 0.4217, 0.291, 0.6142], ["H", "2a", 0.463, 0.5872, 0.9485], ["B", "2a", 0.321, 0.2373, 0.3563], ["O", "2a", 0.252, 0.4204, 0.2592], ["O", "2a", 0.3982, 0.0762, 0.3166], ["N", "2a", 0.148, 0.8183, 0.1335], ["N", "2a", 0.4121, 0.3114, 0.693], ["F", "2a", 0.4114, 0.3603, 0.4615]], "relaxed_in": "r²SCAN+rVV10", "starting_structure": "a measured one from the Crystallography Open Database"}, "ground_state": {"method": "r²SCAN+rVV10", "program": "dft", "energy_above_hull_meV_per_atom": 223, "magnetic_order": "none"}, "notes_on_the_results": {"notes": ["Every transition is moved up by 0.57 eV, which makes the least direct gap 2.72 eV, as in HSE06. The band gap in HSE06 is 2.62 eV, and without phonons nothing is absorbed between the two.", "The transition across r²SCAN+rVV10's least direct gap, at the zone-boundary point k = (0, 0, 0.5), is weak: its Kane energy 2|p|²/m is 0.80 eV, as a mean over polarisations. The first transition at that point whose mean Kane energy is 1 eV or more lies 0.29 eV higher. But absorption is strong just above that gap, so the transition across the least direct gap doesn't describe the edge.", "Some polarisation reaches 1 per μm at 2.72 eV, and at 3.15 eV all of them do, a spread of 0.43 eV. The first polarisation lies perpendicular to the bc plane and the last at 6° from c, 86° apart.", "Up to 10 eV, the mean ε₂, smoothed by 0.1 eV, has 6 peaks, of which the lowest in energy and the most prominent are 7.7 at 3.1 eV, 0.96 at 3.7 eV, 4.1 at 5.8 eV and 1.9 at 7.4 eV.", "The mean index rises by 0.3434 from 656 to 486 nm, for an Abbe number of 3.2, which doesn't count, since the crystal absorbs at or near those wavelengths.", "Sunlight (AM1.5G) offers 4.8 mA/cm² above the band gap of 2.62 eV, of which a film 500 nm thick on a mirror, with no reflection at its front, absorbs 3.5 by direct transitions. With only the radiative loss of a perfect absorber with that gap, a film's efficiency would be 7.5%."]}, "run_times": {"this_property": ["HSE06 single point with band energies (74 atoms, 16 k-points, bands at 5 k-points): 2.4 min on 32 vCPUs (Intel Xeon).", "r²SCAN+rVV10 single point with independent-particle optics (74 atoms, 32 k-points, 16-point k-mesh for the optics, 288 bands, k·p interpolation between the k-points): 87 s on 16 vCPUs (Intel Xeon).", "r²SCAN+rVV10 single point with independent-particle optics (74 atoms, 32 k-points, 1 k-point for the optics, 95 empty bands): 32 s on 16 vCPUs (AMD EPYC).", "Together these used 1.8 vCPU-hours."]}}